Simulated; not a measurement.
{"formula": "CaB12H12", "space_group": "C2/c", "property": "electric field gradients and quadrupole couplings", "method": {"name": "r²SCAN", "program": "dft", "known_error": "In our tests on 74 crystals, 83 quadrupole couplings of various elements lay typically 10% from the measured ones, and within 25% four times in five, though small ones can be far off."}, "notes": ["The gradients are for atoms at rest. Vzz is the tensor's principal value of largest size. A coupling is the size of eQVzz/h, for the isotope's tabulated quadrupole moment Q (Stone, IAEA, INDC(NDS)-0833, 2021). A site's number counts its element's sites in the structure's order.", "Our tests had no ²H.", "The remaining notes are on the crystal's structure and ground state.", "The gap in r²SCAN is typically 20 to 30% too narrow, by our tests."], "structure": {"cell": {"a": 6.922, "b": 12.485, "c": 10.693, "beta": 89.4}, "sites": [["Ca", "4e", 0, 0.1703, 0.25], ["B", "8f", 0.0371, 0.163, 0.5934], ["B", "8f", 0.083, 0.0486, 0.6868], ["B", "8f", 0.0837, 0.2783, 0.6863], ["B", "8f", 0.1586, 0.0917, 0.8378], ["B", "8f", 0.1558, 0.2336, 0.8361], ["B", "8f", 0.2307, 0.1629, 0.7005], ["H", "8f", 0.0679, 0.1628, 0.4833], ["H", "8f", 0.148, 0.0309, 0.1388], ["H", "8f", 0.1448, 0.3599, 0.6427], ["H", "8f", 0.1055, 0.3378, 0.3375], ["H", "8f", 0.2347, 0.2155, 0.1012], ["H", "8f", 0.2297, 0.4575, 0.1013]], "relaxed_in": "r²SCAN", "starting_structure": "a measured one from the Crystallography Open Database"}, "values": {"sites": {"Ca": {"Vzz_1e21_V_per_m2": 2.69, "asymmetry": 0.06, "isotope": "43Ca", "quadrupole_coupling_size_MHz": 2.65, "highest_NQR_line_MHz": 0.568}, "B1": {"Vzz_1e21_V_per_m2": -0.65, "asymmetry": 0.37, "Vzz_axis": "towards a neighbouring H", "isotope": "11B", "quadrupole_coupling_size_MHz": 0.64, "highest_NQR_line_MHz": 0.327}, "B2": {"Vzz_1e21_V_per_m2": -0.53, "asymmetry": 0.14, "Vzz_axis": "towards a neighbouring H", "isotope": "11B", "quadrupole_coupling_size_MHz": 0.523, "highest_NQR_line_MHz": 0.262}, "B3": {"Vzz_1e21_V_per_m2": -0.88, "asymmetry": 0.13, "Vzz_axis": "towards a neighbouring H", "isotope": "11B", "quadrupole_coupling_size_MHz": 0.86, "highest_NQR_line_MHz": 0.431}, "B4": {"Vzz_1e21_V_per_m2": -1.17, "asymmetry": 0.09, "Vzz_axis": "towards a neighbouring H", "isotope": "11B", "quadrupole_coupling_size_MHz": 1.15, "highest_NQR_line_MHz": 0.576}, "B5": {"Vzz_1e21_V_per_m2": -0.56, "asymmetry": 0.13, "Vzz_axis": "towards a neighbouring H", "isotope": "11B", "quadrupole_coupling_size_MHz": 0.548, "highest_NQR_line_MHz": 0.275}, "B6": {"Vzz_1e21_V_per_m2": -0.61, "asymmetry": 0.23, "Vzz_axis": "towards a neighbouring H", "isotope": "11B", "quadrupole_coupling_size_MHz": 0.603, "highest_NQR_line_MHz": 0.304}, "H1": {"Vzz_1e21_V_per_m2": 2.22, "asymmetry": 0.01, "isotope": "2H", "quadrupole_coupling_size_MHz": 0.153, "highest_NQR_line_MHz": 0.116}, "H2": {"Vzz_1e21_V_per_m2": 1.91, "asymmetry": 0.13, "isotope": "2H", "quadrupole_coupling_size_MHz": 0.132, "highest_NQR_line_MHz": 0.103}, "H3": {"Vzz_1e21_V_per_m2": 1.94, "asymmetry": 0.06, "isotope": "2H", "quadrupole_coupling_size_MHz": 0.134, "highest_NQR_line_MHz": 0.102}, "H4": {"Vzz_1e21_V_per_m2": 1.9, "asymmetry": 0.12, "isotope": "2H", "quadrupole_coupling_size_MHz": 0.131, "highest_NQR_line_MHz": 0.102}, "H5": {"Vzz_1e21_V_per_m2": 1.91, "asymmetry": 0.14, "isotope": "2H", "quadrupole_coupling_size_MHz": 0.132, "highest_NQR_line_MHz": 0.104}, "H6": {"Vzz_1e21_V_per_m2": 2.02, "asymmetry": 0.01, "isotope": "2H", "quadrupole_coupling_size_MHz": 0.14, "highest_NQR_line_MHz": 0.105}}}, "ground_state": {"method": "r²SCAN", "program": "dft", "energy_above_hull_meV_per_atom": 0, "magnetic_order": "none"}, "notes_on_the_results": {"notes": ["By Löwdin's projections, B1's p orbital along the axis of Vzz holds 0.92 electrons, and the two across it 0.73 each on average; B3's p orbital along the axis of Vzz holds 0.96 electrons, and the two across it 0.74 each on average; B4's p orbital along the axis of Vzz holds 0.98 electrons, and the two across it 0.72 each on average. These counts move charge from anions to cations, so they compare only between sites with like neighbours, and to about 0.03 electron. In our tests such counts followed large changes of a gradient, but not always those of about 10%."]}, "run_times": {"this_property": ["r²SCAN single point with electric field gradients (50 atoms, 81 k-points): 15 s on 16 vCPUs (AMD EPYC).", "r²SCAN single point (50 atoms, 81 k-points): 14 s on 16 vCPUs (AMD EPYC).", "Together these used 7.7 vCPU-minutes."]}}